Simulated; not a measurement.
{"series": "Wet etching of SiF₃–OZr(OH)₃, with 3 further water molecules", "what_changes": "the etchant", "about": "These values are gathered from the members' own records, and the series may have further members that aren't given here. A pair of members is compared in the methods that have both. The methods disagree on it if two put it in opposite orders, each by more than any stated margin, and it's otherwise too close to tell if one is within that margin. Signs are counted likewise. A percentage is null where the mean size is within the margin. Agreement between methods doesn't show that they're right.", "quantities": [{"quantity": "the free-energy barrier at 25 °C, in kJ/mol, as the largest rise from the separate reactants, their complex or an intermediate", "methods_and_checks": ["Each cluster is a free molecule, whose name gives the bond that breaks after a dash, or as atoms 1 and 2 of its SMILES, and one step's rate isn't a film's etch rate. The functionals' values are def2-TZVPD single points by PySCF 2.15.1, in SMD water unless another continuum is named, on B3LYP-D4's structures, which a learned potential proposed, and with B3LYP-D4's vibrations. Any CCSD(T) is Psi4 1.11's DLPNO, with MP2's correction to the basis limit and ωB97M-V's solvation. The separate reactants are the cluster alone, and the etchant with its waters, each at 1 mol/L but for water, which is pure. Every method's barrier is along the path whose top is the lowest found by ωB97M-V, though it may start from a minimum beside that path, and every method's highest free energy is on that same path, which needn't be the lowest by the other methods. These calculations missed their check against measurements. ωB97M-V's barriers are 13 kJ/mol (17%) off on average for molecules in water, and order 49 of 53 clearly different pairs rightly, but its differences are about as far off as the measured ones are large. Against films' etch rates it's 27 kJ/mol (30%) off for Si, Ge and their compounds, and 44 (54%) too low for metals' oxides. It orders only 24 of 35 clear pairs of films rightly, and wrongly makes nitride faster than silica in dilute HF, and Ge slower than Si in H₂O₂.", "A metal starts with at most four neighbours here, fewer than it has in many solids, and so may react far more easily than its film. Its levels include its uptake of water, which is taken to be fast, so they aren't like for like with a nonmetal's. It can take up only the case's own few waters, which it shares with any second metal, so it may still have too few.", {"for": ["OH⁻", "H₃O⁺ (hydrolysis)", "water, helped by H₃PO₄"], "about": "Water's own path also runs in such a bath, so a barrier above water's doesn't mean that this etchant slows the step."}, {"for": ["HF with H₃O⁺"], "about": "The etchant's parts start together, and the cost of bringing them together from a dilute bath is left out."}], "members": [{"member": "water", "note": "Associative.", "ωB97M-V": 48.7, "PBE0-D3(BJ)": 48.5, "r²SCAN-D4": 45.3, "LC-ωPBE-D3(BJ)": 46.9, "ωB97M-V in C-PCM": 46.9}, {"member": "OH⁻", "note": "Associative.", "ωB97M-V": 43.9, "PBE0-D3(BJ)": 46.2, "r²SCAN-D4": 42.4, "LC-ωPBE-D3(BJ)": 45.1, "ωB97M-V in C-PCM": 46.0}, {"member": "H₃O⁺ (hydrolysis)", "note": "Associative.", "ωB97M-V": 57.0, "PBE0-D3(BJ)": 57.1, "r²SCAN-D4": 49.2, "LC-ωPBE-D3(BJ)": 51.7, "ωB97M-V in C-PCM": 67.7}, {"member": "HF", "note": "Associative.", "ωB97M-V": 44.6, "PBE0-D3(BJ)": 39.4, "r²SCAN-D4": 33.1, "LC-ωPBE-D3(BJ)": 41.1, "ωB97M-V in C-PCM": 42.1}, {"member": "F⁻", "note": "Associative.", "ωB97M-V": 38.7, "PBE0-D3(BJ)": 38.8, "r²SCAN-D4": 39.3, "LC-ωPBE-D3(BJ)": 44.3, "ωB97M-V in C-PCM": 41.9}, {"member": "HF₂⁻", "note": "Associative.", "ωB97M-V": 55.6, "PBE0-D3(BJ)": 51.6, "r²SCAN-D4": 53.2, "LC-ωPBE-D3(BJ)": 58.9}, {"member": "HF with H₃O⁺", "note": "Associative. Its zero leaves out the coming together of HF and H₃O⁺ from a dilute bath, whose free energy is +21 kJ/mol by ωB97M-V at 1 mol/L, from three waters round each.", "ωB97M-V": 36.7, "PBE0-D3(BJ)": 42.9, "r²SCAN-D4": 40.7, "LC-ωPBE-D3(BJ)": 39.5, "ωB97M-V in C-PCM": 35.9}, {"member": "H₃PO₄", "note": "Associative. Its record lists a doubt.", "ωB97M-V": 55.8, "PBE0-D3(BJ)": 58.8, "r²SCAN-D4": 57.1, "LC-ωPBE-D3(BJ)": 64.0, "ωB97M-V in C-PCM": 61.6}, {"member": "water, helped by H₃PO₄", "note": "Associative.", "ωB97M-V": 42.7, "PBE0-D3(BJ)": 41.9, "r²SCAN-D4": 36.0, "LC-ωPBE-D3(BJ)": 49.5, "ωB97M-V in C-PCM": 36.8}]}, {"quantity": "the path's highest free energy above the separate reactants at 25 °C, in kJ/mol", "methods_and_checks": ["Each cluster is a free molecule, whose name gives the bond that breaks after a dash, or as atoms 1 and 2 of its SMILES, and one step's rate isn't a film's etch rate. The functionals' values are def2-TZVPD single points by PySCF 2.15.1, in SMD water unless another continuum is named, on B3LYP-D4's structures, which a learned potential proposed, and with B3LYP-D4's vibrations. Any CCSD(T) is Psi4 1.11's DLPNO, with MP2's correction to the basis limit and ωB97M-V's solvation. The separate reactants are the cluster alone, and the etchant with its waters, each at 1 mol/L but for water, which is pure. Every method's barrier is along the path whose top is the lowest found by ωB97M-V, though it may start from a minimum beside that path, and every method's highest free energy is on that same path, which needn't be the lowest by the other methods. These calculations missed their check against measurements. ωB97M-V's barriers are 13 kJ/mol (17%) off on average for molecules in water, and order 49 of 53 clearly different pairs rightly, but its differences are about as far off as the measured ones are large. Against films' etch rates it's 27 kJ/mol (30%) off for Si, Ge and their compounds, and 44 (54%) too low for metals' oxides. It orders only 24 of 35 clear pairs of films rightly, and wrongly makes nitride faster than silica in dilute HF, and Ge slower than Si in H₂O₂.", "A metal starts with at most four neighbours here, fewer than it has in many solids, and so may react far more easily than its film. Its levels include its uptake of water, which is taken to be fast, so they aren't like for like with a nonmetal's. It can take up only the case's own few waters, which it shares with any second metal, so it may still have too few.", {"for": ["OH⁻", "H₃O⁺ (hydrolysis)", "water, helped by H₃PO₄"], "about": "Water's own path also runs in such a bath, so a barrier above water's doesn't mean that this etchant slows the step."}, {"for": ["HF with H₃O⁺"], "about": "The etchant's parts start together, and the cost of bringing them together from a dilute bath is left out."}], "members": [{"member": "water", "ωB97M-V": -2.2, "PBE0-D3(BJ)": 14.5, "r²SCAN-D4": -5.0, "LC-ωPBE-D3(BJ)": -1.9, "ωB97M-V in C-PCM": -15.6}, {"member": "OH⁻", "ωB97M-V": -55.2, "PBE0-D3(BJ)": -30.5, "r²SCAN-D4": -50.6, "LC-ωPBE-D3(BJ)": -45.3, "ωB97M-V in C-PCM": -83.0}, {"member": "H₃O⁺ (hydrolysis)", "ωB97M-V": 1.7, "PBE0-D3(BJ)": 18.5, "r²SCAN-D4": 1.2, "LC-ωPBE-D3(BJ)": 4.4, "ωB97M-V in C-PCM": -2.9}, {"member": "HF", "ωB97M-V": -17.2, "PBE0-D3(BJ)": -1.2, "r²SCAN-D4": -22.1, "LC-ωPBE-D3(BJ)": -14.4, "ωB97M-V in C-PCM": -28.5}, {"member": "F⁻", "ωB97M-V": -12.5, "PBE0-D3(BJ)": 7.9, "r²SCAN-D4": -15.3, "LC-ωPBE-D3(BJ)": -1.7, "ωB97M-V in C-PCM": -39.5}, {"member": "HF₂⁻", "ωB97M-V": -22.1, "PBE0-D3(BJ)": -3.4, "r²SCAN-D4": -27.6, "LC-ωPBE-D3(BJ)": -9.8, "ωB97M-V in C-PCM": -42.1}, {"member": "HF with H₃O⁺", "ωB97M-V": -51.7, "PBE0-D3(BJ)": -18.9, "r²SCAN-D4": -34.9, "LC-ωPBE-D3(BJ)": -39.6, "ωB97M-V in C-PCM": -57.7}, {"member": "H₃PO₄", "ωB97M-V": -1.4, "PBE0-D3(BJ)": 14.4, "r²SCAN-D4": -0.8, "LC-ωPBE-D3(BJ)": 4.9, "ωB97M-V in C-PCM": -10.9}, {"member": "water, helped by H₃PO₄", "ωB97M-V": -10.8, "PBE0-D3(BJ)": 4.8, "r²SCAN-D4": -12.8, "LC-ωPBE-D3(BJ)": -5.1, "ωB97M-V in C-PCM": -19.0}], "agreement": {"margin": 4.0, "all methods": {"on_each_member's_sign": {"agree": 2, "disagree": 4, "too_close_to_tell": 3}, "on_each_pair's_order": {"agree": 26, "disagree": 2, "too_close_to_tell": 8}}, "PBE0-D3(BJ) against ωB97M-V": {"on_each_member's_sign": {"agree": 2, "disagree": 2, "too_close_to_tell": 5}, "on_each_pair's_order": {"agree": 30, "disagree": 0, "too_close_to_tell": 6}, "mean_difference": 19.7, "mean_absolute_difference_as_percent_of_the_mean_size": 101.5, "mean_absolute_difference_in_changes_between_members_as_percent_of_their_mean_size": 25.0}, "r²SCAN-D4 against ωB97M-V": {"on_each_member's_sign": {"agree": 6, "disagree": 0, "too_close_to_tell": 3}, "on_each_pair's_order": {"agree": 31, "disagree": 0, "too_close_to_tell": 5}, "mean_difference": 0.389, "mean_absolute_difference_as_percent_of_the_mean_size": 23.2, "mean_absolute_difference_in_changes_between_members_as_percent_of_their_mean_size": 29.9}, "LC-ωPBE-D3(BJ) against ωB97M-V": {"on_each_member's_sign": {"agree": 5, "disagree": 0, "too_close_to_tell": 4}, "on_each_pair's_order": {"agree": 28, "disagree": 1, "too_close_to_tell": 7}, "mean_difference": 6.99, "mean_absolute_difference_as_percent_of_the_mean_size": 36.0, "mean_absolute_difference_in_changes_between_members_as_percent_of_their_mean_size": 22.7}, "ωB97M-V in C-PCM against ωB97M-V": {"on_each_member's_sign": {"agree": 6, "disagree": 0, "too_close_to_tell": 3}, "on_each_pair's_order": {"agree": 28, "disagree": 1, "too_close_to_tell": 7}, "mean_difference": -14.2, "mean_absolute_difference_as_percent_of_the_mean_size": 73.1, "mean_absolute_difference_in_changes_between_members_as_percent_of_their_mean_size": 43.2}}}, {"quantity": "the free energy of the whole reaction with the neutral reagent, between separate molecules with no explicit water at 25 °C, in kJ/mol", "methods_and_checks": ["Each cluster is a free molecule, whose name gives the bond that breaks after a dash, or as atoms 1 and 2 of its SMILES, and one step's rate isn't a film's etch rate. The functionals' values are def2-TZVPD single points by PySCF 2.15.1, in SMD water unless another continuum is named, on B3LYP-D4's structures, which a learned potential proposed, and with B3LYP-D4's vibrations. Any CCSD(T) is Psi4 1.11's DLPNO, with MP2's correction to the basis limit and ωB97M-V's solvation. The separate reactants are the cluster alone, and the etchant with its waters, each at 1 mol/L but for water, which is pure.", "Against eight measured equilibria, ωB97M-V's net reactions are 28 kJ/mol (109%) too favourable for the four in which HF replaces a borate's OH, and 6 (47%) off on average for the rest.", {"for": ["HF"], "about": "Against the NBS tables (Wagman et al., J. Phys. Chem. Ref. Data 11, Suppl. 2, 1982), ωB97M-V in SMD hydrates a lone HF 14 kJ/mol (43%) too weakly, and a water 4 kJ/mol (16%) too strongly, which by itself makes the side with HF too high."}], "members": [{"member": "water", "ωB97M-V": 25.9, "PBE0-D3(BJ)": 25.8, "r²SCAN-D4": 23.3, "LC-ωPBE-D3(BJ)": 28.2, "CCSD(T)": 27.8, "ωB97M-V in C-PCM": 22.2}, {"member": "HF", "ωB97M-V": 14.1, "PBE0-D3(BJ)": 15.0, "r²SCAN-D4": 8.6, "LC-ωPBE-D3(BJ)": 18.6, "CCSD(T)": 13.4, "ωB97M-V in C-PCM": 12.9}, {"member": "H₃PO₄", "ωB97M-V": 50.3, "PBE0-D3(BJ)": 49.7, "r²SCAN-D4": 48.2, "CCSD(T)": 50.3, "ωB97M-V in C-PCM": 47.4}]}]}